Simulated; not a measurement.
{"formula": "AgC6F5", "space_group": "Cmcm", "property": "point defect", "of": {"defect": "interstitial H"}, "method": {"name": "r²SCAN+rVV10 supercell at one k-point, searched from several starting structures in PBEsol, relaxed in VASP, given its energies by single points in our DFT code, corrected for its size, and set against HSE06's band edges", "program": "VASP 6.6.1 for the supercells' structures, with our DFT code for their energies, our DFT code for the band edges and the permittivity, and pydefect 0.10.1 for the correction", "known_error": "Hydrogen's levels were 0.07 eV from measured ones on average in eight semiconductors, though in wide gaps it came out deep where a shallow state is also seen; formation energies were 0.5 eV off for Schottky and Frenkel pairs, nearly all in halides, and a like calculation of neutral oxygen vacancies was 0.8 eV off. All those tests but the oxygen vacancies' had VASP's energies for the supercells, and not our DFT code's. The cells weren't relaxed again in our DFT code, which would usually change the energies only slightly. A capture's relaxation and emission peak are more sensitive to that."}, "notes": ["Charges from +1 to −1 were calculated, in a supercell of 96 atoms whose images lie 11.0 Å apart. There, at one mean-value k-point, away from Γ, VASP relaxed 13 defect structures with PBEsol, and then, with r²SCAN+rVV10, the best at each charge that the defect held. A relaxation stops, often at its first step in the second functional, once it is predicted to gain under 4 meV more in the first or 8 meV in the second, and that gain is counted. One that runs out of steps may have up to 50 meV left. The size correction (after Kumagai and Oba) uses a static permittivity of 3.0 to 4.1 by axis.", "Only its likeliest places were calculated, so a lower one may have been missed. Only the nearest neighbours are listed, so longer bonds may be left out. HSE06 often makes so wide a gap too narrow, by a few tenths of an eV or, in the widest, by over 2 eV, so levels may lie further from one edge or both than is given, and one just inside the true gap may be missed. The edges' error also passes into the formation energies of charged states, and of those with a shallow or localised carrier.", "The remaining notes are on the crystal's structure and ground state.", "r²SCAN+rVV10 puts Cu's and Ag's filled d levels too high, so such a compound's gap is typically 1 to 2 eV too narrow, and can close."], "values": {"host_band_gap_eV": 4.0, "stable_charges": [1, 0, -1], "transition_levels": [{"charges": "+1/0", "above_valence_band_eV": 0.53, "below_conduction_band_eV": 3.46}, {"charges": "0/-1", "above_valence_band_eV": 2.53, "below_conduction_band_eV": 1.47}], "formation_energy_with_fermi_level_at_valence_band_top_eV": {"+1": 1.32, "0": 1.86, "-1": 4.39}, "formation_energy_with_fermi_level_in_mid_gap_eV": 1.86, "growth_for_these_energies": {"favours_the_defect": "most", "chemical_potentials_from_elements_at_0_K_eV": {"H": -0.81}, "in_equilibrium_with": ["the phases into which the crystal would decompose, in its place", "elemental C", "solid CF₄ from the Materials Project", "solid HF from our own calculations"]}, "unpaired_electrons": {"+1": 0, "0": 1, "-1": 0}, "capture_of_a_carrier": {"charge_before": -1, "captures": "hole", "zero_phonon_line_eV": 2.53, "relaxation_energy_eV": 0.36, "mean_phonon_energy_meV": 100, "huang_rhys_factor": null, "classical_barrier_to_nonradiative_capture_eV": null, "emission_peak_if_radiative_eV": 2.17, "emission_width_at_300_K_eV": 0.46}}, "structure": {"cell": {"a": 9.677, "b": 11.279, "c": 5.517}, "sites": [["Ag", "4a", 0, 0, 0], ["C", "4c", 0, 0.1503, 0.25], ["C", "4c", 0, 0.4008, 0.25], ["C", "8g", 0.1216, 0.2168, 0.25], ["C", "8g", 0.1239, 0.3393, 0.25], ["F", "4c", 0, 0.5186, 0.25], ["F", "8g", 0.2429, 0.3996, 0.25], ["F", "8g", 0.245, 0.1619, 0.25]], "relaxed_in": "r²SCAN+rVV10", "starting_structure": "a measured one from the Crystallography Open Database"}, "ground_state": {"method": "r²SCAN+rVV10", "program": "our DFT code", "energy_above_hull_meV_per_atom": 391, "magnetic_order": "none"}, "notes_on_the_results": {"notes": ["Aligned by the mean electrostatic potential, HSE06's valence-band top lies 0.49 eV below r²SCAN+rVV10's, and its conduction-band bottom 0.38 eV above r²SCAN+rVV10's, whose gap is 3.13 eV with the supercell's settings. Unless it is said below, a deep level stays put while those edges move, so its depth changes by that edge's shift.", "The formation energies and levels are from single points in our DFT code with r²SCAN+rVV10, at the same k-point, on the structures that VASP relaxed: the perfect cell's and the defect's at charges of +1, 0 and −1. The elements' energies are our DFT code's too, as the chemical potentials are. The structures, the spins, the orbitals that decide which states count and the relaxation that follows a capture are VASP's. So are r²SCAN's own gap and band edges above.", "At a charge of +1, it has 2 Ag at 1.70 Å. At a charge of 0, with one unpaired electron and 71% of the atoms' spin on five C, it has 1 C at 1.10 Å. At a charge of −1, it has 1 C at 1.08 Å.", "These energies put the crystal 391 meV per atom above its competing phases of other formulas, so it is taken as level with them, which narrows the chemical potentials' range or fixes them. From H₂ gas at 1000 K and 1 bar, whatever else that would form, H⁺ costs 1.22 eV with the Fermi level at the valence-band top.", "At a charge of −1 the defect can capture a hole from the valence-band top, which frees 2.53 eV. The atoms then move, by 2.7 amu^½ Å in mass-weighted distance, and give 0.36 eV to phonons, so the emission peaks at 2.17 eV. Of that relaxation, 0.08 eV is the correction for the cell's size, mostly for the ions' polarisation beyond it. The motion and its forces are only those within the cell. By the forces that set off that motion, the phonons' mean energy is 100 meV. That makes the band 0.45 eV wide at half its height in the cold, and 0.46 eV at 300 K. The classical barrier to capture and the Huang–Rhys factor are too sensitive to the small forces that were left on the initial structure to be given. Any error in HSE06's gap passes into these energies. Stiff modes rule the phonons' mean energy, and far softer ones the atoms' motion, so a Huang–Rhys factor made from that energy couldn't be trusted. In our tests in GaN, this method's emission peaks were 0.15 to 0.9 eV too low.", "F₂ and H₂ are taken as no richer than at 1000 K and 1 bar, and all else is at 0 K. Steam and hydrogen's other gaseous compounds are counted only as solids at 0 K, so in a crystal that hydrogen reduces easily the true formation energy is higher. No growth is in equilibrium with so unstable a crystal. Its own atoms' chemical potentials are on average 0.39 eV higher than those that are used, and one element's may be many times that, which would shift the formation energies, but not the levels."]}, "run_times": {"this_property": ["Our DFT code, r²SCAN single point, 2 runs (24 atoms): 12 s (32 k-points) and 21 s (128 k-points) on 4 vCPUs (AMD EPYC).", "Our DFT code, r²SCAN single point with band energies (24 atoms, 32 k-points, bands at 56 k-points): 11 s on 16 vCPUs (AMD EPYC).", "Our DFT code, r²SCAN single point with band energies, 2 runs (24 atoms, 32 k-points): 14 s (bands at 15 k-points) and 16 s (bands at 21 k-points) on 4 vCPUs (AMD EPYC).", "Our DFT code, HSE06 single point with band energies (24 atoms, 16 k-points, bands at 2 k-points): 45 s on 16 vCPUs (AMD EPYC).", "Our DFT code, r²SCAN single point with band energies (24 atoms, 64 k-points, bands at 4 k-points): 19 s on 4 vCPUs (AMD EPYC).", "Our DFT code, r²SCAN DFPT Γ-point phonons, permittivity and Born charges with their ground state (24 atoms, 32 k-points, further k-points of its own for the field's response): 47 s on 16 vCPUs (AMD EPYC).", "pydefect, finite-size charge corrections, 14 runs: 2 to 3 s each on 4 vCPUs (AMD EPYC), summing to 29 s.", "Our DFT code, r²SCAN+rVV10 single point, 4 runs (1 k-point): from 26 s (97 atoms, charged cell) to 51 s (97 atoms, spin-polarised) on 4 vCPUs (Intel Xeon), summing to 2.4 min.", "Our DFT code, r²SCAN+rVV10 single point with band energies (24 atoms, 64 k-points, bands at 4 k-points): 22 s on 4 vCPUs (Intel Xeon).", "Its runs, timed or not, include those on the perfect crystal, and any on an element, but not those behind its hull of competing phases."]}}